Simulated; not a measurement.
{"formula": "CaFeO2", "space_group": "P-42_1m", "property": "magnetic ground state among collinear orders", "method": {"name": "r²SCAN+U (U = 2.5 eV on Fe)", "program": "dft", "known_error": "On oxides and halides with a U in our tests, it told rightly whether a magnet has a net moment or is an antiferromagnet in 158 of 184, missed measured ordered moments by 0.3 μB on average, and gave an order to 10 of 11 that really have none. Its competing phases and elements may have used one too. Put on one zero, their energies agreed within 0.13 meV per atom in nine of ten, but about one magnetic run in fifty ended in another state."}, "notes": ["The moments are spins alone, and a site's is that within a sphere whose radius is about 0.4 of its atom's shortest bond.", "In our tests on oxides, the gap in r²SCAN with a U missed measured ones by 0.5 eV on average, and was about as often too wide as too narrow."], "caution": "Some of these results are doubtful; see the notes after them.", "values": {"magnetic_order": "antiferromagnetic", "kind_of_order_is_decided_in_this_method": true, "net_moment_μB_per_formula_unit": 0.0, "site_moments_μB": {"Fe": [3.35, -3.35]}, "list_of_orders": [{"order": "the ground state's order (spins opposed in all of the Fe–Fe pairs at 3.41 Å, all at 3.90 Å and none at 5.51 Å)", "energy_meV_per_magnetic_atom": -87}, {"order": "spins opposed in half of the Fe–Fe pairs at 3.41 Å, all at 3.90 Å and none at 5.51 Å", "energy_meV_per_magnetic_atom": -80}, {"order": "spins opposed in none of the Fe–Fe pairs at 3.41 Å, all at 3.90 Å and none at 5.51 Å", "energy_meV_per_magnetic_atom": -73}, {"order": "spins opposed in all of the Fe–Fe pairs at 3.41 Å, half at 3.90 Å and half at 5.51 Å", "energy_meV_per_magnetic_atom": -51}, {"order": "parallel spins", "energy_meV_per_magnetic_atom": 0}]}, "structure": {"cell": {"a": 5.507, "c": 3.379}, "sites": [["Ca", "2c", 0, 0.5, 0.4164], ["Fe", "2a", 0, 0, 0], ["O", "4e", 0.222, 0.722, 0.8883]], "relaxed_in": "r²SCAN+U (U = 2.5 eV on Fe)", "starting_structure": "a calculated one from the Materials Project"}, "measured": ["The measured magnetic order is antiferromagnetic, in a G-type pattern (quoted by Hung et al., Scientific Reports, 2020).", "A real order can be non-collinear, or repeat over a longer distance than any of the few arrangements that are calculated."], "ground_state": {"method": "r²SCAN+U", "program": "dft", "energy_above_hull_meV_per_atom": 35}, "notes_on_the_results": {"notes": ["By their coarse meshes of k-points, the list's energies can be several meV off.", "The lowest calculated mixture of competing phases rests on the fitted energy of Fe, with which that metal's compounds are usually off by 0.1 eV for each of its atoms, and seldom by over 0.3. Alloys and other metal-rich compounds of Fe are left out in r²SCAN+U, and one of them might lower the mixture.", "Spins are opposed in all of the Fe–Fe pairs at 3.38 Å and in all at 3.89 Å. The pairs that O bridges at over 140° are Fe–O–Fe at 3.89 Å (155°), all opposed.", "This is the lowest state found from 11 collinear starts. The list's distances and energies, per Fe, are from rougher runs with fewer k-points, on the structure relaxed from parallel spins. With the two compared states relaxed and with the full k-points, this state lies 92 meV per Fe below parallel spins. The list leaves out further states, from −50 up.", "The electrons with a U may settle in several states, and this is the lowest that a search found in this cell."]}}